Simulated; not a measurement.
{"formula": "Bi5Nb3O15", "space_group": "Pnc2", "property": "phonon spectrum", "method": {"name": "harmonic phonons by finite displacements in r²SCAN+rVV10", "program": "Our DFT code for the forces and phonopy 4.13 for the interpolation, with our own scripts for the force constants and sums", "known_error": "In our tests of r²SCAN, 11 of 136 crystals with a measured structure had an imaginary mode, and in 7 crystals whose lowest mode was at 20i to 73i cm⁻¹, VASP's lay within 9 cm⁻¹ of it."}, "notes": ["The force constants are from frozen waves at 8 distinct wavevectors, on a superlattice that is at least 10 Å across.", "The LO–TO splitting is from Born charges and ε∞ found by perturbation theory in our DFT code with r²SCAN.", "The zone's boundary is listed only where a wave doubles the cell.", "The dispersion's lines are in the reciprocal axes of the conventional cell, and run from Γ up to the wave that doubles the primitive cell. A point with * is interpolated, which is least sure for the lowest branches, and can make a real mode imaginary. At ζ = 0 the longitudinal modes have their shift for that direction. Only the lowest and the highest modes are listed, and … stands for the rest.", "A negative frequency is an imaginary one.", "Wavevectors q are in the reciprocal axes of the conventional cell.", "The vibrations are calculated without spin–orbit coupling, which can shift them with such heavy atoms.", "The remaining notes are on the crystal's structure and ground state.", "The gap in r²SCAN+rVV10 is typically 20 to 30% too narrow, by our tests."], "caution": "Some of these results are doubtful; see the notes after them.", "values": {"has_imaginary_modes": true, "most_imaginary_frequency_cm-1": -133, "most_imaginary_at": "Γ", "highest_frequency_cm-1": 925, "optical_frequencies_at_gamma_cm-1": [-133, -80, -63, -53, 27, 28, 36, 37, 38, 41, 43, 50, 58, 60, 65, 68, 71, 71, 82, 83, 84, 84, 85, 93, 94, 98, 104, 105, 111, 115, 116, 119, 120, 121, 124, 131, 141, 151, 151, 156, 158, 160, 162, 164, 171, 171, 171, 172, 183, 192, 194, 195, 198, 200, 200, 201, 204, 216, 216, 246, 247, 247, 255, 258, 265, 269, 269, 275, 284, 293, 294, 297, 300, 300, 310, 312, 317, 317, 318, 320, 321, 327, 339, 340, 342, 342, 344, 348, 349, 356, 363, 381, 387, 392, 398, 400, 408, 412, 414, 431, 443, 445, 447, 456, 457, 459, 471, 490, 498, 500, 501, 542, 544, 550, 574, 583, 589, 591, 592, 604, 613, 614, 617, 632, 650, 653, 686, 726, 795, 796, 890, 899, 905, 913, 925], "frequencies_at_zone_boundary_cm-1": {"q = (1/2, 0, 0)": [-133, -80, -63, -53, 15, 15, 20, 21, 26, 28, 37, 39, 40, 41, 58, 59, 60, 65, 70, 71, 71, 81, 82, 83, 86, 90, 93, 94, 98, 102, 106, 109, 115, 116, 119, 122, 123, 127, 128, 142, 154, 154, 156, 158, 160, 164, 165, 170, 171, 172, 173, 188, 191, 194, 195, 199, 199, 201, 202, 203, 215, 217, 245, 248, 249, 255, 257, 266, 269, 273, 275, 284, 293, 294, 297, 300, 305, 310, 312, 316, 318, 318, 320, 321, 327, 339, 340, 342, 344, 344, 348, 349, 356, 381, 387, 392, 395, 398, 400, 413, 413, 431, 442, 443, 445, 456, 457, 457, 459, 490, 498, 500, 501, 509, 542, 550, 574, 575, 583, 589, 591, 592, 604, 613, 614, 617, 641, 653, 664, 686, 739, 795, 796, 899, 905, 913, 924, 925], "q = (0, 0, 1/2)": [-73, -73, 44, 44, 55, 55, 57, 57, 61, 61, 62, 62, 66, 66, 84, 84, 90, 90, 91, 91, 92, 92, 97, 97, 100, 100, 107, 107, 114, 114, 118, 118, 121, 121, 125, 125, 136, 136, 136, 136, 146, 146, 148, 148, 162, 162, 164, 164, 179, 179, 185, 185, 191, 191, 213, 213, 218, 218, 228, 228, 233, 233, 252, 252, 261, 261, 262, 262, 267, 267, 268, 268, 290, 290, 304, 304, 308, 308, 322, 322, 327, 327, 333, 333, 336, 336, 340, 340, 344, 344, 367, 367, 372, 372, 381, 381, 413, 413, 413, 413, 420, 420, 421, 421, 428, 428, 441, 441, 452, 452, 480, 480, 545, 545, 552, 552, 573, 573, 586, 586, 592, 592, 595, 595, 613, 613, 669, 669, 777, 777, 778, 778, 865, 865, 877, 877, 895, 895], "q = (1/2, 0, 1/2)": [-73, -73, 44, 44, 55, 55, 57, 57, 61, 61, 62, 62, 66, 66, 84, 84, 87, 87, 92, 92, 95, 95, 95, 95, 101, 101, 106, 106, 116, 116, 116, 116, 121, 121, 125, 125, 133, 133, 141, 141, 144, 144, 149, 149, 161, 161, 165, 165, 180, 180, 184, 184, 192, 192, 214, 214, 218, 218, 228, 228, 233, 233, 252, 252, 260, 260, 262, 262, 267, 267, 268, 268, 290, 290, 306, 306, 308, 308, 322, 322, 326, 326, 333, 333, 336, 336, 341, 341, 343, 343, 367, 367, 371, 371, 381, 381, 412, 412, 414, 414, 418, 418, 424, 424, 427, 427, 441, 441, 452, 452, 480, 480, 543, 543, 555, 555, 570, 570, 586, 586, 592, 592, 596, 596, 613, 613, 669, 669, 777, 777, 778, 778, 865, 865, 877, 877, 895, 895], "q = (1/2, 1/2, 1/2)": [-53, -53, 47, 47, 48, 48, 50, 50, 58, 58, 64, 64, 68, 68, 70, 70, 72, 72, 76, 76, 88, 88, 89, 89, 111, 111, 115, 115, 118, 118, 119, 119, 125, 125, 128, 128, 132, 132, 143, 143, 149, 149, 152, 152, 164, 164, 166, 166, 200, 200, 205, 205, 208, 208, 211, 211, 246, 246, 246, 246, 253, 253, 267, 267, 273, 273, 280, 280, 300, 300, 304, 304, 310, 310, 314, 314, 323, 323, 325, 325, 329, 329, 332, 332, 335, 335, 352, 352, 360, 360, 377, 377, 389, 389, 392, 392, 413, 413, 418, 418, 420, 420, 428, 428, 435, 435, 455, 455, 469, 469, 474, 474, 526, 526, 536, 536, 542, 542, 584, 584, 594, 594, 612, 612, 613, 613, 627, 627, 764, 764, 766, 766, 870, 870, 871, 871, 881, 881], "q = (0, 1/2, 1/2)": [-53, -53, 47, 47, 48, 48, 49, 49, 58, 58, 64, 64, 68, 68, 70, 70, 72, 72, 77, 77, 87, 87, 89, 89, 111, 111, 116, 116, 118, 118, 119, 119, 125, 125, 128, 128, 132, 132, 143, 143, 149, 149, 152, 152, 164, 164, 166, 166, 200, 200, 205, 205, 209, 209, 210, 210, 245, 245, 246, 246, 253, 253, 267, 267, 273, 273, 280, 280, 300, 300, 304, 304, 310, 310, 313, 313, 323, 323, 326, 326, 329, 329, 332, 332, 335, 335, 353, 353, 357, 357, 381, 381, 386, 386, 393, 393, 412, 412, 419, 419, 420, 420, 428, 428, 435, 435, 455, 455, 469, 469, 474, 474, 526, 526, 536, 536, 542, 542, 584, 584, 594, 594, 612, 612, 613, 613, 627, 627, 764, 764, 766, 766, 870, 870, 871, 871, 881, 881], "q = (0, 1/2, 0)": [17, 17, 44, 44, 49, 49, 51, 51, 59, 59, 65, 65, 68, 68, 74, 74, 81, 81, 90, 90, 94, 94, 98, 98, 101, 101, 103, 103, 111, 111, 113, 113, 117, 117, 120, 120, 134, 134, 146, 146, 147, 147, 164, 164, 168, 168, 177, 177, 188, 188, 199, 199, 216, 216, 227, 227, 232, 232, 240, 240, 247, 247, 254, 254, 264, 264, 266, 266, 271, 271, 287, 287, 294, 294, 295, 295, 305, 305, 312, 312, 320, 320, 324, 324, 331, 331, 341, 341, 348, 348, 365, 365, 370, 370, 379, 379, 387, 387, 414, 414, 428, 428, 430, 430, 439, 439, 441, 441, 460, 460, 498, 498, 499, 499, 519, 519, 561, 561, 589, 589, 610, 610, 612, 612, 632, 632, 682, 682, 772, 772, 776, 776, 868, 868, 875, 875, 894, 894], "q = (1/2, 1/2, 0)": [18, 18, 43, 43, 49, 49, 51, 51, 59, 59, 65, 65, 68, 68, 74, 74, 81, 81, 90, 90, 94, 94, 97, 97, 99, 99, 105, 105, 112, 112, 113, 113, 116, 116, 119, 119, 134, 134, 146, 146, 148, 148, 164, 164, 168, 168, 177, 177, 189, 189, 199, 199, 216, 216, 227, 227, 232, 232, 240, 240, 247, 247, 252, 252, 265, 265, 266, 266, 272, 272, 288, 288, 292, 292, 295, 295, 305, 305, 312, 312, 320, 320, 324, 324, 331, 331, 341, 341, 348, 348, 365, 365, 370, 370, 379, 379, 387, 387, 414, 414, 426, 426, 432, 432, 438, 438, 442, 442, 460, 460, 498, 498, 499, 499, 519, 519, 561, 561, 589, 589, 609, 609, 612, 612, 632, 632, 682, 682, 772, 772, 776, 776, 868, 868, 875, 875, 894, 894]}, "dispersion_cm-1": {"(ζ, 0, 0)": {"ζ = 0": [-133, -80, -63, -53, 0, 0, 0, 27, 28, 36, 37, 38, 41, 49, 50, 58, 60, "…", 899, 905, 913, 924, 925], "ζ = 1/4*": [-133, -80, -63, -53, 9, 9, 14, 24, 26, 36, 37, 39, 40, 42, 56, "…", 899, 905, 913, 924, 925], "ζ = 3/8*": [-133, -80, -63, -53, 13, 13, 20, 22, 23, 33, 37, 39, 39, 41, 58, "…", 899, 905, 913, 924, 925], "ζ = 1/2": [-133, -80, -63, -53, 15, 15, 20, 21, 26, 28, 37, 39, 40, 41, 58, "…", 899, 905, 913, 924, 925]}, "(0, ζ, 0)": {"ζ = 0": [-133, -80, -63, -8, 0, 0, 0, 27, 36, 37, 38, 41, 43, 48, 50, 59, 64, "…", 890, 899, 905, 913, 925], "ζ = 1/4*": [-96, 18, 30, 33, 34, 39, 40, 46, 48, 50, 56, 56, 59, 60, 62, "…", 872, 894, 901, 904, 905], "ζ = 1/2": [17, 17, 44, 44, 49, 49, 51, 51, 59, 59, 65, 65, 68, 68, 74, 74, 81, 81, 90, 90, 94, 94, 98, 98, 101, 101, 103, 103, 111, 111, "…", 772, 772, 776, 776, 868, 868, 875, 875, 894, 894]}, "(0, 0, ζ)": {"ζ = 0": [-133, -80, -63, -53, 0, 0, 0, 28, 30, 36, 37, 38, 41, 43, 51, 58, 60, "…", 890, 899, 905, 913, 925], "ζ = 1/4*": [-111, -58, 5, 19, 35, 36, 38, 41, 46, 53, 55, 59, 61, 64, 67, "…", 873, 894, 901, 903, 906], "ζ = 1/2": [-73, -73, 43, 43, 55, 55, 57, 57, 61, 61, 62, 62, 66, 66, 84, 84, 90, 90, 91, 91, 92, 92, 97, 97, 100, 100, 107, 107, 114, 114, "…", 777, 777, 778, 778, 865, 865, 877, 877, 895, 895]}}, "density_of_states": {"bin_width_cm-1": 50, "percent_of_modes": [4, 13, 12, 8, 7, 8, 11, 7, 7, 3, 3, 3, 4, 1, 1, 2, 0, 3, 1], "percent_imaginary": 1.3}, "mean_frequency_cm-1": null, "zero_point_energy_meV_per_atom": null, "vibrational_entropy_J_per_K_mol_atoms": null, "isochoric_heat_capacity_J_per_K_mol_atoms": null}, "structure": {"cell": {"a": 21.428, "b": 5.459, "c": 5.53}, "sites": [["Bi", "2a", 0, 0, 0], ["Bi", "4c", 0.257, 0.0097, 0.0581], ["Bi", "4c", 0.3765, 0.5206, 0.0155], ["Nb", "2b", 0.5, 0, 0.0751], ["Nb", "4c", 0.1093, 0.0004, 0.5808], ["O", "2a", 0, 0, 0.6177], ["O", "4c", 0.0904, 0.771, 0.8681], ["O", "4c", 0.0885, 0.2445, 0.853], ["O", "4c", 0.1919, 0.0082, 0.5864], ["O", "4c", 0.3063, 0.7496, 0.3251], ["O", "4c", 0.3084, 0.2444, 0.3134], ["O", "4c", 0.4117, 0.5922, 0.6356], ["O", "4c", 0.4804, 0.2458, 0.3635]], "relaxed_in": "r²SCAN+rVV10", "starting_structure": "a calculated one from the Materials Project"}, "ground_state": {"method": "r²SCAN+rVV10", "program": "our DFT code", "energy_above_hull_meV_per_atom": 14, "magnetic_order": "none"}, "notes_on_the_results": {"notes": ["There are imaginary modes at 6 of the 8 wavevectors that were calculated. The lowest calculated mode is 133i cm⁻¹ at Γ. It has 84% of its kinetic energy on O and 16% on Bi. O moves furthest. So the crystal would distort at 0 K, unless zero-point motion prevents it. Heat can make such a structure stable, which harmonic phonons can't show.", "The optical frequencies at Γ are without the shift of the longitudinal modes, which takes none above the highest.", "The sums over the modes don't count as values, since they need every mode to be real. With every imaginary mode, which is 1.3% of all, taken as a real one of the same size, the sums over the zone give a mean frequency of 313 cm⁻¹, a zero-point energy of 58.2 meV per atom, and at 298 K an entropy of 24.9 and a heat capacity of 20.0 J/(K·mol of atoms). The lowest gap in the spectrum runs from 575 to 583 cm⁻¹."]}, "run_times": {"this_property": ["Our DFT code, r²SCAN+rVV10 single point, 319 runs: from 41 s (46 atoms, 64 k-points) to 4.1 min (92 atoms, 32 k-points) on 16 vCPUs, summing to 13 h.", "Our DFT code, r²SCAN DFPT permittivity and Born charges with their ground state (46 atoms, 24 k-points, further k-points of its own for the field's response): 6.2 min on 4 vCPUs (Intel Xeon 6975P-C).", "phonopy, phonon spectrum and thermal properties from given force constants (46 atoms): 12 s on 4 vCPUs (AMD EPYC).", "phonopy, phonon density of states from given force constants (46 atoms): 4 s on 4 vCPUs (AMD EPYC).", "phonopy, phonon dispersion from given force constants (46 atoms): 3 s on 4 vCPUs (AMD EPYC).", "Together these used 209 vCPU-hours."]}}